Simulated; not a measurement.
{"material": "amorphous Si₅₄Al₄₆ oxide", "family": "silicate glasses and oxynitrides", "design": {"base": "Si", "second": "Al", "second_percent": 46, "third": null, "third_percent": 0, "fourth": null, "fourth_percent": 0, "nitrogen": 0}, "nominal_atomic_percent": {"Al": 16.61, "O": 63.9, "Si": 19.49}, "method": "One cell of this glass, which learned potentials quenched from the melt and DFT then relaxed. One cell's values scatter about the glass's. Springs kept the hot anions from pairing. So fast a quench leaves more disorder than a real glass has, and the composition may really crystallise or unmix. VASP then calculated the cells in r²SCAN+rVV10 at one k-point, without spin. A cell counts as relaxed if no force is over 0.15 eV/Å. A learned potential proposes how the ions follow a strain or a field, and directions in which it slides are pinned. That can leave one cell's modulus a fifth too high. The moduli are Voigt's averages, an upper bound. Neighbours are counted within 1.32 times the cation's usual distance to its three nearest anions, and their means are over the cations. The mean bond length averages each kind of bond's median. The formation energy is from the elements' crystals and molecules, whose runs had their own cutoff and k-meshes, with no correction. The electrons' responses are plain r²SCAN's. The spectrum is of independent electrons on a finer mesh, with the empty bands raised by HSE06's shift. Tauc's line is fitted where α is 30,000 to 200,000 per cm, and no gap is given where it ends well below the cells' lowest transitions. The index is at 633 nm, from ε∞ in a finite field, with that spectrum's dispersion.", "check_against_measurements": {"summary": "Against measurements on dense films and bulk glasses of oxides and oxynitrides, this method's mean error, and its root-mean-square error in a change, were: density 1% low and 5% (45 cases); Young's modulus 18% low and 21% (29 cases); index 1% high and 3% (34 cases); dielectric constant κ 3% low and 37% (76 cases); Tauc gap 13% low and 23% (31 cases, and 1 with no value). Over amorphous materials of all sorts, they were 1% high and 2% for 50 bond lengths, and 1% high and 13% for 53 coordination numbers. No formation energy or thermal conductivity was compared.", "properties": {"density": {"bar": "met", "least_change_taken_as_resolved": "12%"}, "Young's modulus": {"bar": "missed, with an error in a change of 21% (23% among films), against a bar of 11% and 64% for predicting no change", "least_change_taken_as_resolved": "26%"}, "refractive index": {"bar": "missed, with an error in a change of 4.1% among films, against a bar of 3.5% and 19% for predicting no change", "least_change_taken_as_resolved": "7%"}, "dielectric constant κ": {"bar": "missed, with an error in a change of 37% (45% among films), against a bar of 15% and 90% for predicting no change", "least_change_taken_as_resolved": "57%"}, "Tauc gap": {"bar": "missed, with an error in a change of 23%, against a bar of 9% and 39% for predicting no change", "least_change_taken_as_resolved": "26%"}, "mean bond length": {"bar": "missed, with an error in a change of 2.7% among films, against a bar of 2% and 22% for predicting no change", "least_change_taken_as_resolved": "4%"}, "mean coordination number": {"bar": "missed, with an error in a change of 13% (15% among films), against a bar of 10% and 69% for predicting no change", "least_change_taken_as_resolved": "17%"}}}, "atoms_in_the_cell": {"Al": 16, "O": 62, "Si": 19}, "density_g_per_cm3": 2.634, "youngs_modulus_gpa": 88.693, "mean_coordination": 4.171, "mean_bond_length_angstrom": 1.701, "formation_energy_ev_per_atom": -3.025, "bulk_modulus_gpa": 70.126, "shear_modulus_gpa": 34.398, "failures": [], "structure_from_the_learned_potential": {"cubic_cell_side_angstrom": 10.76, "positions_angstrom": {"Al": [[4.73, 5.042, 4.763], [7.175, 9.012, 8.5], [3.531, 1.284, 2.785], [5.148, 8.6, 0.036], [1.161, 7.764, 3.933], [10.553, 3.621, 7.56], [8.564, 4.672, 10.035], [10.0, 8.764, 1.951], [6.508, 7.739, 5.139], [7.568, 10.714, 5.902], [5.976, 9.795, 3.25], [9.646, 0.093, 8.277], [8.843, 0.77, 2.985], [1.763, 0.577, 6.887], [2.257, 7.761, 0.971], [9.868, 6.675, 8.405]], "O": [[8.843, 6.134, 0.189], [3.77, 7.93, 7.432], [8.194, 10.092, 7.443], [10.178, 7.408, 3.113], [2.669, 10.743, 5.46], [3.014, 2.515, 3.872], [1.877, 2.275, 6.407], [8.461, 7.759, 9.042], [6.943, 4.532, 9.622], [4.132, 7.601, 1.118], [8.381, 0.806, 0.908], [4.577, 3.65, 10.048], [9.058, 2.475, 2.91], [8.956, 3.357, 0.47], [0.82, 9.391, 4.241], [7.532, 10.388, 2.644], [1.662, 6.158, 1.05], [0.547, 2.331, 8.517], [6.442, 7.443, 10.58], [0.083, 1.633, 0.241], [9.552, 4.844, 8.595], [9.726, 2.713, 6.278], [2.856, 3.829, 1.307], [2.612, 1.954, 10.229], [5.252, 6.504, 5.698], [0.405, 7.343, 9.292], [0.284, 4.121, 2.068], [10.036, 7.026, 6.737], [8.895, 0.544, 4.847], [2.65, 10.4, 8.077], [10.723, 9.956, 9.31], [8.911, 1.461, 9.158], [10.219, 10.468, 2.505], [4.366, 1.919, 5.921], [1.47, 6.712, 5.195], [10.015, 5.394, 4.765], [6.764, 9.492, 4.936], [2.579, 7.818, 2.861], [4.886, 10.201, 6.698], [7.357, 9.965, 10.002], [3.397, 4.396, 5.659], [0.968, 4.048, 10.346], [4.986, 5.724, 8.315], [5.71, 3.291, 7.676], [7.806, 6.946, 4.319], [0.786, 4.839, 6.885], [0.442, 1.291, 4.315], [10.712, 0.347, 6.781], [0.556, 8.603, 0.852], [5.818, 9.751, 1.265], [6.436, 7.886, 7.221], [2.156, 0.251, 2.505], [4.421, 1.792, 1.376], [5.274, 8.168, 3.52], [4.748, 0.232, 3.885], [8.466, 8.662, 1.011], [5.98, 3.843, 5.05], [6.803, 1.466, 6.083], [2.453, 8.683, 10.203], [8.671, 5.099, 2.617], [4.385, 5.761, 3.217], [5.041, 9.322, 9.157]], "Si": [[0.246, 5.996, 5.945], [3.7, 2.807, 0.355], [4.217, 0.286, 5.482], [7.429, 10.152, 0.86], [3.956, 9.486, 7.928], [1.463, 4.609, 1.035], [5.05, 6.947, 7.286], [1.105, 2.459, 9.997], [5.549, 4.296, 8.931], [2.952, 2.897, 5.416], [8.028, 7.451, 10.613], [0.836, 8.744, 9.91], [9.263, 1.746, 10.677], [10.156, 1.376, 5.555], [5.869, 2.728, 6.184], [4.151, 7.251, 2.748], [9.474, 3.785, 2.127], [0.888, 10.752, 3.425], [9.098, 6.208, 3.741]]}}, "structure_relaxed_by_dft": {"cubic_cell_side_angstrom": 10.726, "positions_angstrom": {"Al": [[4.715, 5.022, 4.736], [7.138, 8.994, 8.469], [3.542, 1.283, 2.774], [5.132, 8.56, 0.037], [1.156, 7.744, 3.924], [10.518, 3.604, 7.543], [8.553, 4.659, 10.012], [9.97, 8.75, 1.954], [6.485, 7.713, 5.133], [7.554, 10.669, 5.871], [5.947, 9.755, 3.244], [9.607, 0.109, 8.246], [8.802, 0.776, 2.965], [1.747, 0.583, 6.88], [2.252, 7.735, 0.963], [9.819, 6.66, 8.372]], "O": [[8.854, 6.122, 0.188], [3.74, 7.9, 7.401], [8.163, 10.071, 7.42], [10.149, 7.389, 3.108], [2.645, 10.706, 5.448], [3.01, 2.511, 3.854], [1.856, 2.271, 6.381], [8.417, 7.733, 9.007], [6.933, 4.514, 9.612], [4.113, 7.567, 1.108], [8.336, 0.816, 0.915], [4.552, 3.635, 10.0], [9.01, 2.478, 2.925], [8.938, 3.35, 0.482], [0.809, 9.373, 4.204], [7.502, 10.349, 2.642], [1.656, 6.133, 1.044], [0.55, 2.301, 8.488], [6.423, 7.399, 10.586], [0.08, 1.606, 0.25], [9.525, 4.827, 8.564], [9.68, 2.709, 6.261], [2.851, 3.8, 1.311], [2.614, 1.923, 10.207], [5.23, 6.477, 5.673], [0.399, 7.327, 9.246], [0.285, 4.097, 2.08], [9.994, 6.996, 6.702], [8.873, 0.535, 4.816], [2.637, 10.374, 8.064], [10.678, 9.94, 9.281], [8.872, 1.481, 9.124], [10.187, 10.46, 2.473], [4.346, 1.918, 5.913], [1.483, 6.707, 5.194], [10.008, 5.362, 4.735], [6.74, 9.455, 4.917], [2.567, 7.795, 2.851], [4.868, 10.167, 6.682], [7.328, 9.936, 9.973], [3.388, 4.392, 5.649], [0.962, 4.014, 10.319], [4.982, 5.714, 8.302], [5.72, 3.289, 7.645], [7.782, 6.919, 4.317], [0.796, 4.81, 6.866], [0.447, 1.31, 4.287], [10.669, 0.347, 6.749], [0.552, 8.571, 0.847], [5.78, 9.716, 1.269], [6.411, 7.866, 7.187], [2.163, 0.261, 2.472], [4.451, 1.79, 1.377], [5.25, 8.133, 3.515], [4.729, 0.233, 3.876], [8.443, 8.64, 1.014], [5.964, 3.823, 5.007], [6.779, 1.446, 6.046], [2.448, 8.664, 10.163], [8.631, 5.098, 2.598], [4.366, 5.722, 3.187], [5.04, 9.266, 9.121]], "Si": [[0.26, 5.97, 5.926], [3.705, 2.788, 0.356], [4.195, 0.286, 5.469], [7.392, 10.12, 0.864], [3.937, 9.452, 7.907], [1.459, 4.584, 1.04], [5.026, 6.922, 7.257], [1.107, 2.425, 9.972], [5.544, 4.286, 8.906], [2.937, 2.897, 5.398], [8.008, 7.426, 10.588], [0.828, 8.725, 9.874], [9.227, 1.744, 10.648], [10.123, 1.381, 5.524], [5.858, 2.718, 6.155], [4.134, 7.217, 2.735], [9.436, 3.777, 2.131], [0.889, 0.013, 3.392], [9.073, 6.19, 3.732]]}}, "run_times": ["melt and quench on the learned potential PET-MAD-S 1.6, 3 runs (97 atoms): 6,291 to 6,544 s each on 4 vCPUs (AMD EPYC).", "r²SCAN+rVV10 relaxation in VASP, 6 runs (97 atoms): 187 to 283 s each on 16 vCPUs (AMD EPYC, Intel Xeon).", "r²SCAN response to a field in VASP, 4 runs (97 atoms): 554 to 899 s each on 16 vCPUs (AMD EPYC, Intel Xeon).", "r²SCAN+rVV10 force constants in VASP, 4 runs (97 atoms): 357 to 645 s each on 16 vCPUs (AMD EPYC, Intel Xeon).", "r²SCAN+rVV10 elastic constants in VASP, 6 runs (97 atoms): 476 to 868 s each on 16 vCPUs (AMD EPYC, Intel Xeon).", "HSE06 levels in VASP, 4 runs (97 atoms): 97 to 128 s each on 16 vCPUs (AMD EPYC).", "r²SCAN optical spectrum in VASP, 4 runs (97 atoms): 297 to 627 s each on 16 vCPUs (AMD EPYC, Intel Xeon).", "melt and quench on the learned potential PET-MAD-S 1.6 (with VASP's single points, to correct its pressure), 3 runs (97 atoms): 6,417 to 6,493 s each on 4 vCPUs (AMD EPYC).", "r²SCAN response to a field in VASP (again, by damped steps, as the Born charges had missed their sum rule), 2 runs (97 atoms): 1,303 to 1,658 s each on 16 vCPUs (AMD EPYC)."]}